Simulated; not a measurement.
{"formula": "Sr2HfGeO6", "space_group": "P4/mmm", "property": "Bader charges", "method": {"name": "r²SCAN, with Bader's analysis of the density", "program": "our DFT code", "known_error": "In our tests on over 100 crystals, our DFT code's and VASP's mean charges of an element differed by 0.01 e in the median, and by about 0.3 e at most, in perchlorates, where our DFT code's match a calculation with all the electrons."}, "notes": ["A Bader charge is not an oxidation state: in a salt it's usually smaller, and in an alloy it also counts how the atoms share the space.", "Our own script averages the atoms' charges, and gives any maximum of the density on a bond between two like atoms of a non-metal or metalloid to those atoms.", "The values leave out spin–orbit coupling.", "The remaining notes are on the crystal's structure and ground state.", "The gap in r²SCAN is typically 20 to 30% too narrow, by our tests."], "structure": {"cell": {"a": 4.02, "c": 7.783}, "sites": [["Sr", "2g", 0, 0, 0.2667], ["Hf", "1c", 0.5, 0.5, 0], ["Ge", "1d", 0.5, 0.5, 0.5], ["O", "2e", 0, 0.5, 0.5], ["O", "2f", 0, 0.5, 0], ["O", "2h", 0.5, 0.5, 0.267]], "relaxed_in": "r²SCAN", "starting_structure": "a calculated one from the Alexandria database"}, "values": {"mean_charges_e": {"Sr": 1.63, "Hf": 2.69, "Ge": 2.5, "O": -1.41}, "mean_basin_volumes_Å3": {"Sr": 16.0, "Hf": 9.3, "Ge": 6.4, "O": 13.0}}, "ground_state": {"method": "r²SCAN", "program": "our DFT code", "energy_above_hull_meV_per_atom": 69, "magnetic_order": "none"}, "run_times": {"this_property": ["Our DFT code, r²SCAN single point with Bader charges (10 atoms, 294 k-points): 16 s on 4 vCPUs (AMD EPYC)."]}}